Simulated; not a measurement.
{"formula": "CaBi2PtO6", "space_group": "R3", "property": "elastic stiffness", "method": {"name": "r²SCAN, from the stresses under strains of about 1% with the atoms relaxed, at 0 K", "program": "dft", "known_error": "In our tests of r²SCAN on semiconductors and insulators without moments, the bulk modulus was typically 6% from the measured one (167 crystals), and the shear modulus 4%, mostly too high (57)."}, "notes": ["The constants are the independent ones, in Voigt's notation, with x along a and y in the plane of a and b.", "The values leave out spin–orbit coupling.", "The remaining notes are on the crystal's structure and ground state.", "In our tests on compounds of Rh, Ir, Pd, Pt or Au with oxygen or a halogen, the gap in r²SCAN was typically 30 to 50% narrower than HSE06's, which may itself be too wide.", "With spin–orbit coupling a gap in r²SCAN is usually too narrow, so it needn't be nearer the real one than the gap without."], "values": {"bulk_modulus_GPa": null, "shear_modulus_GPa": null, "young_modulus_GPa": null, "poisson_ratio": null, "elastically_stable": false, "elastic_constants_GPa": {"C11": 152, "C12": 133, "C13": 64.8, "C33": 109, "C44": 39.9, "C14": -10.1, "C15": -23.3}, "density_g_per_cm3": 8.77}, "structure": {"cell": {"a": 5.812, "c": 14.551}, "sites": [["Ca", "3a", 0, 0, 0], ["Bi", "3a", 0, 0, 0.2181], ["Bi", "3a", 0, 0, 0.7251], ["Pt", "3a", 0, 0, 0.5145], ["O", "9b", 0.0073, 0.412, 0.7774], ["O", "9b", 0.0473, 0.7636, 0.6014]], "relaxed_in": "r²SCAN", "starting_structure": "a calculated one from the Alexandria database"}, "ground_state": {"method": "r²SCAN", "program": "dft", "energy_above_hull_meV_per_atom": 60, "magnetic_order": "none"}, "notes_on_the_results": {"notes": ["The crystal is mechanically unstable, and has no moduli: a strain in the proportions ε₄ = −0.5, ε₅ = 0.2, ε₆ = 1 lowers its energy."]}, "run_times": {"this_property": ["r²SCAN relaxation in a fixed cell for the elastic constants, 4 runs (10 atoms, 5×5×5 k-mesh): from 19 s (6 steps) to 24 s (7 steps) on 16 vCPUs (AMD EPYC), summing to 86 s.", "r²SCAN relaxation in a fixed cell for the elastic constants (10 atoms, 5×5×5 k-mesh, 4 steps): 16 s on 4 vCPUs (AMD EPYC).", "Together these used 24 vCPU-minutes."]}}